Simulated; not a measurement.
{"formula": "Sr2InVO6", "space_group": "Fm-3m", "property": "electric field gradients and quadrupole couplings", "method": {"name": "r²SCAN", "program": "dft", "known_error": "In our tests on 74 crystals, 83 quadrupole couplings of various elements lay typically 10% from the measured ones, and within 25% four times in five, though small ones can be far off."}, "notes": ["The gradients are for atoms at rest. Vzz is the tensor's principal value of largest size. A coupling is the size of eQVzz/h, for the isotope's tabulated quadrupole moment Q (Stone, IAEA, INDC(NDS)-0833, 2021).", "Spin–orbit coupling is left out, which can move the gradients at and beside In. In our tests it moved some heavy elements' by next to nothing, and Bi's in Bi₂Se₃ by over half.", "The remaining notes are on the crystal's structure and ground state.", "The gap in r²SCAN is typically 20 to 30% too narrow, by our tests."], "structure": {"cell": {"a": 7.96}, "sites": [["Sr", "8c", 0.25, 0.25, 0.25], ["In", "4a", 0, 0, 0], ["V", "4b", 0.5, 0.5, 0.5], ["O", "24e", 0.2654, 0, 0]], "relaxed_in": "r²SCAN", "starting_structure": "a calculated one from the Materials Project"}, "values": {"sites": {"Sr": {"Vzz_1e21_V_per_m2": 0.0}, "In": {"Vzz_1e21_V_per_m2": 0.0}, "V": {"Vzz_1e21_V_per_m2": 0.0}, "O": {"Vzz_1e21_V_per_m2": 4.97, "asymmetry": 0.0, "Vzz_axis": "along ⟨100⟩ (towards a neighbouring V)", "isotope": "17O", "quadrupole_coupling_size_MHz": 3.08, "highest_NQR_line_MHz": 0.924}}}, "ground_state": {"method": "r²SCAN", "program": "dft", "energy_above_hull_meV_per_atom": 129, "magnetic_order": "none"}, "notes_on_the_results": {"notes": ["Among the atoms of O, Vzz lies along 3 different directions.", "By Löwdin's projections, O's p orbital along the axis of Vzz holds 1.57 electrons, and the two across it 1.70 each on average. These counts move charge from anions to cations, so they compare only between sites with like neighbours, and to about 0.03 electron. In our tests an imbalance of under 0.2 electron followed the gradient poorly."]}, "run_times": {"this_property": ["r²SCAN single point with electric field gradients (10 atoms, 7×7×7 k-mesh): 7 s on 4 vCPUs (Intel Xeon).", "r²SCAN single point (10 atoms, 7×7×7 k-mesh): 6 s on 4 vCPUs (Intel Xeon).", "Together these used 52 vCPU-seconds."]}}